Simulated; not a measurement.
{"formula": "WMo2Cl12", "space_group": "P-31m", "property": "refractive index and optical absorption", "method": {"name": "r²SCAN+U+rVV10 by independent particles, moved to HSE06's gap, without excitons, local fields, phonons or spin–orbit coupling", "program": "dft", "known_error": "We have no test on magnets, and in our tests on 54 other crystals with direct gaps over 1.2 eV, it missed the refractive index measured below the gap by 3% on average."}, "notes": ["In a magnet one shift for all transitions is crude, and those within an ion's own shell, which colour many such crystals, are missing. Local fields would lower the index and the absorption most for light polarised perpendicular to its layers. In our tests on four layered semiconductors, that index less the one within the layers was 0.2 to 0.6 too high, so a large birefringence may be half the real one, and a small one many times too small or of the wrong sign. If p, d or f levels of W form a band edge, spin–orbit coupling mixes them, which can brighten a weak or forbidden transition, though not one that parity forbids.", "Spin–orbit coupling, which is left out, may change the gap and this spectrum.", "The onsets share the error of HSE06's gap. In our one test on a magnet of a 4d or 5d metal HSE06's gap was about 2 eV wider than the measured one, and in 44 magnetic insulators of 3d metals it missed by 0.7 eV on average.", "The remaining notes are on the crystal's structure and ground state.", "r²SCAN+U+rVV10 can choose the wrong magnetic order, or give one to a crystal that really has none."], "caution": "Some of these results are doubtful; see the notes after them.", "structure": {"cell": {"a": 6.156, "c": 11.384}, "sites": [["W", "1a", 0, 0, 0], ["Mo", "2d", "1/3", "2/3", 0.5], ["Cl", "6k", 0.3048, 0, 0.1162], ["Cl", "6k", 0.343, 0, 0.6247]], "relaxed_in": "r²SCAN+U+rVV10 (U = 3 eV on W and 2.7 eV on Mo)", "starting_structure": "a calculated one, made by putting other elements into a structure from the Materials Project or the Crystallography Open Database and relaxing it with the learned potential PET-OMat"}, "values": {"refractive_index_at_long_wavelengths": 2.25, "electronic_permittivity": 5.07, "refractive_index_at_589_nm": 2.57, "refractive_index_at_589_nm_by_polarisation": {"across c": 2.68, "along c": 2.38}, "birefringence_at_long_wavelengths": 0.017, "birefringence_at_589_nm": 0.302, "abbe_number": null, "onset_of_direct_absorption_at_1_per_μm_eV": 1.72, "onset_above_band_gap_eV": 0.13, "onset_of_direct_absorption_at_10_per_μm_eV": 2.29, "direct_absorption_at_589_nm_per_μm": 5.5, "efficiency_of_an_ideal_solar_cell_0.5_μm_thick_by_direct_absorption_percent": 26.5}, "ground_state": {"method": "r²SCAN+U+rVV10", "program": "dft", "energy_above_hull_meV_per_atom": 0, "magnetic_order": "antiferromagnetic"}, "notes_on_the_results": {"notes": ["Every transition is moved down by 0.07 eV, which makes the least direct gap 1.59 eV, as in HSE06. That is also its band gap.", "The transition across r²SCAN+U+rVV10's least direct gap, at M, is weak: its Kane energy 2|p|²/m is 0.03 eV, as a mean over polarisations (0.03 across c and 0.05 along c). No transition at that point up to 3.0 eV higher has a mean Kane energy of 1 eV.", "The polarisations' onsets lie close together: their spread, from where one reaches 1 per μm to where all do, is 0.04 eV.", "Up to 9 eV, the mean ε₂, smoothed by 0.1 eV, has 6 peaks, of which the lowest in energy and the most prominent are 5.6 at 3.0 eV, 3.2 at 5.1 eV, 6.2 at 6.2 eV and 4.5 at 7.8 eV.", "Light of 589 nm lies above the direct gap, so the index there is the real part of a complex one, which we haven't tested and which can change fast with the wavelength. The mean index rises by 0.1371 from 656 to 486 nm, for an Abbe number of 11.4, which doesn't count, since the crystal absorbs at or near those wavelengths.", "Sunlight (AM1.5G) offers 25.9 mA/cm² above the band gap of 1.59 eV, of which a film 500 nm thick on a mirror, with no reflection at its front, absorbs 22.4. With only the radiative loss of a perfect absorber with that gap, a film's efficiency would be 26.5%.", "The remaining notes are on the crystal's structure and ground state.", "A U works against bonds between atoms of Mo or W, and favours moments in their place. In this crystal, atoms of Mo or W have moments, and their polyhedra share edges or faces. Not all such neighbours really bond. But if these do, their moments, their couplings and the gap may be false, and a form with shorter bonds may be more stable.", "The gap in r²SCAN+U+rVV10 may be too narrow, but a U on Mo or W can also open a gap in a crystal that is really a metal."]}, "run_times": {"this_property": ["HSE06 single point, 2 runs (15 atoms, 32 k-points, spin-polarised): 22 to 33 s each on 16 vCPUs.", "PBEsol+U single point (15 atoms, 12 k-points, spin-polarised): 15 s on 4 vCPUs (Intel Xeon).", "r²SCAN+U+rVV10 single point with independent-particle optics (15 atoms, 144 k-points, 147 bands, k·p interpolation between the k-points, spin-polarised): 78 s on 16 vCPUs (Intel Xeon).", "r²SCAN+U+rVV10 single point with independent-particle optics (15 atoms, 144 k-points, 1 k-point for the optics, 42 empty bands, spin-polarised): 31 s on 16 vCPUs (Intel Xeon).", "Together these used 45 vCPU-minutes."]}}